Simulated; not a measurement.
{"formula": "Cs3AuSe2", "space_group": "R-3c", "property": "refractive index and optical absorption", "method": {"name": "r²SCAN+rVV10 by independent particles, moved to HSE06's gap, without excitons, local fields, phonons or spin–orbit coupling", "program": "dft", "known_error": "In our tests on 54 crystals with direct gaps over 1.2 eV, it missed the refractive index measured below the gap by 3% on average, while Abbe numbers were about a quarter too high, and absorption near the edge was often only half the measured."}, "notes": ["If p, d or f levels of Au form a band edge, spin–orbit coupling mixes them, which can brighten a weak or forbidden transition, though not one that parity forbids.", "The onsets share the error of HSE06's gap. In our tests on 150 semiconductors to which it gave 1 to 4 eV, HSE06 missed the measured gap by 0.3 eV on average, and was up to about 1 eV too narrow in ionic ones.", "The remaining notes are on the crystal's structure and ground state.", "The gap in r²SCAN+rVV10 is typically 20 to 30% too narrow, by our tests.", "With spin–orbit coupling a gap in r²SCAN+rVV10 is usually too narrow, so it needn't be nearer the real one than the gap without."], "caution": "Some of these results are doubtful; see the notes after them.", "values": {"refractive_index_at_long_wavelengths": 1.98, "electronic_permittivity": 3.92, "refractive_index_at_589_nm": 2.08, "refractive_index_at_589_nm_by_polarisation": {"across c": 1.96, "along c": 2.3}, "birefringence_at_long_wavelengths": 0.272, "birefringence_at_589_nm": 0.34, "abbe_number": 13, "onset_of_direct_absorption_at_1_per_μm_eV": 3.48, "onset_above_band_gap_eV": 0.62, "onset_of_direct_absorption_at_10_per_μm_eV": 3.81, "direct_absorption_at_589_nm_per_μm": 0, "efficiency_of_an_ideal_solar_cell_0.5_μm_thick_by_direct_absorption_percent": 1.5}, "structure": {"cell": {"a": 9.743, "c": 18.889}, "sites": [["Cs", "18e", 0.2891, 0, 0.25], ["Au", "6b", 0, 0, 0], ["Se", "12c", 0, 0, 0.1287]], "relaxed_in": "r²SCAN+rVV10", "starting_structure": "a calculated one, made by putting other elements into a structure from the Materials Project or the Crystallography Open Database and relaxing it with the learned potential PET-OMat"}, "ground_state": {"method": "r²SCAN+rVV10", "program": "dft", "energy_above_hull_meV_per_atom": 0, "magnetic_order": "none"}, "notes_on_the_results": {"notes": ["Every transition is moved up by 0.60 eV, which makes the least direct gap 2.86 eV, as in HSE06. That is also its band gap.", "The transition across r²SCAN+rVV10's least direct gap, at Γ, is forbidden or nearly so: its Kane energy 2|p|²/m is under 0.01 eV. The first transition at that point whose mean Kane energy is 1 eV or more lies 0.97 eV higher.", "Direct absorption that is under 1 per μm, but can still matter in a thick piece, begins at the least direct gap of 2.86 eV.", "The polarisations' onsets lie close together: their spread, from where one reaches 1 per μm to where all do, is 0.02 eV.", "Up to 10 eV, the mean ε₂, smoothed by 0.1 eV, has peaks of 4.4 at 4.2 eV, 5.3 at 5.3 eV, 5.9 at 6.2 eV and 2.3 at 8.9 eV.", "Sunlight (AM1.5G) offers 2.6 mA/cm² above the band gap of 2.86 eV, of which a film 500 nm thick on a mirror, with no reflection at its front, absorbs 0.6. With only the radiative loss of a perfect absorber with that gap, a film's efficiency would be 1.5%.", "Spin–orbit coupling, which is left out, narrows the least direct gap by 0.13 eV, and may move the onsets by as much. The Abbe number would be lower, with the edge so near to blue light."]}, "run_times": {"this_property": ["HSE06 single point with band energies (12 atoms, 3×3×3 k-mesh, bands at 3 k-points): 42 s on 16 vCPUs (Intel Xeon).", "r²SCAN+rVV10 single point with independent-particle optics (12 atoms, 50 k-points, 164 bands, k·p interpolation between the k-points): 1.9 min on 4 vCPUs (Intel Xeon).", "r²SCAN+rVV10 single point with independent-particle optics (12 atoms, 50 k-points, 1 k-point for the optics, 28 empty bands): 62 s on 4 vCPUs (Intel Xeon).", "Together these used 23 vCPU-minutes."]}}